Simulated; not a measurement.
{"formula": "Y2NiAg", "space_group": "P2_1/m", "property": "electric field gradients and quadrupole couplings", "method": {"name": "r²SCAN", "program": "our DFT code", "known_error": "In our tests on 74 crystals, 83 quadrupole couplings of various elements lay typically 10% from the measured ones, and within 25% four times in five, though small ones can be far off."}, "notes": ["The gradients are for atoms at rest. Vzz is the tensor's principal value of largest size. A coupling is the size of eQVzz/h, for the isotope's tabulated quadrupole moment Q (Stone, IAEA, INDC(NDS)-0833, 2021). A site's number counts its element's sites in the structure's order.", "The gradient at Ni is less sure than the known error says. In our repeats of gradients over 0.3 × 10²¹ V/m² that passed our other checks, our DFT code's and VASP's sizes differed by over a quarter at 17 of 48 sites of Ni and 12 of 44 of Ir, against 4% of all others."], "caution": "Some of these results are doubtful; see the notes after them.", "values": {"sites": {"Y1": {"Vzz_1e21_V_per_m2": 2.41, "asymmetry": 0.23}, "Y2": {"Vzz_1e21_V_per_m2": -1.31, "asymmetry": 0.63}, "Ni": {"Vzz_1e21_V_per_m2": -2.57, "asymmetry": 0.62, "Vzz_axis": "along b", "isotope": "61Ni", "quadrupole_coupling_size_MHz": 10.1, "highest_NQR_line_MHz": 5.35}, "Ag": {"Vzz_1e21_V_per_m2": -8.27, "asymmetry": 0.4}}}, "structure": {"cell": {"a": 5.617, "b": 4.499, "c": 7.563, "beta": 110.88}, "sites": [["Y", "2e", 0.2352, 0.25, 0.4251], ["Y", "2e", 0.2087, 0.25, 0.9351], ["Ni", "2e", 0.6506, 0.25, 0.7891], ["Ag", "2e", 0.6631, 0.25, 0.2855]], "relaxed_in": "r²SCAN", "starting_structure": "a guess, made by putting other elements into a known structure and scaling its cell"}, "ground_state": {"method": "r²SCAN", "program": "our DFT code", "energy_above_hull_meV_per_atom": 44, "magnetic_order": "none"}, "notes_on_the_results": {"notes": ["By Löwdin's projections, Ni's d orbitals hold 8.92 electrons, and dxy + dx²−y² − (dxz + dyz)/2 − dz² is +0.02, with z along the axis of Vzz. These counts move charge from anions to cations, so they compare only between sites with like neighbours, and to about 0.03 electron. A positive imbalance makes Vzz more positive, but uneven p orbitals, which aren't counted, often outweigh it.", "At Y1, Y2 and Ag, a coarser mesh of k-points may change the gradient by up to a quarter, or by 0.04 × 10²¹ V/m² where it is small."]}, "run_times": {"this_property": ["Our DFT code, r²SCAN single point with electric field gradients, 2 runs (8 atoms): 19 s (1,080 k-points) and 65 s (2,288 k-points) on 16 vCPUs.", "Our DFT code, r²SCAN single point (8 atoms, 490 k-points): 13 s on 16 vCPUs (AMD EPYC).", "Together these used 26 vCPU-minutes."]}}